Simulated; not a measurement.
{"formula": "Pd7AsP2", "space_group": "I4/mmm", "property": "orbital make-up of the electronic states", "method": {"name": "r²SCAN, with Löwdin's projections of the states", "program": "our DFT code", "known_error": "In our tests on 61 crystals, our DFT code and VASP agreed within 0.05 eV on a centre and 1 point on a share nine times in ten, but another choice of orbitals often changes a share by 10 to 60% of itself, and typically moves a centre by 0.1 eV, or by 0.3 for an early metal's d and 0.7 for a metal's p."}, "notes": ["Our DFT code projects the states on free atoms' orbitals, made orthogonal by Löwdin's method, and our own script averages over energy, so counts and shares are approximate.", "A shell's centre is the mean energy of the middle 80% of its filled states, over all its element's atoms, and its marks are the means around their 10% and 90% points. Its count includes its share of the bonds, so a formally empty shell has one too.", "Energies are from the Fermi level, and states are counted down to −12 eV, or −17 for As 4s, As 4p and P 3p. A shell may have gaps between its marks, so its centre is a mean and needn't be a level. Weight in a distant band can pull a mark far out, and the centre too.", "Densities of states are of both spins, and are converged to about 5%, except beside narrow peaks and in dips. Those at the Fermi level are averaged over about 0.1 eV, so beside a steep edge they take in its tail.", "The rest of the states lies in shells that aren't named, such as most elements' outer s, or in no orbital, as between the atoms. Most metals' empty p shells aren't projected on, so their neighbours' counts and shares take in part of that weight."], "values": {"filled_shells": {"Pd 4d": {"electrons_per_atom": 9.2, "centre_eV": -3.47, "lower_mark_eV": -5.8, "upper_mark_eV": -1.6}, "As 4s": {"electrons_per_atom": 1.8, "centre_eV": -11.02, "lower_mark_eV": -12.3, "upper_mark_eV": -2.0}, "As 4p": {"electrons_per_atom": 3.4, "centre_eV": -4.3, "lower_mark_eV": -6.2, "upper_mark_eV": -0.6}, "P 3p": {"electrons_per_atom": 3.5, "centre_eV": -5.61, "lower_mark_eV": -7.2, "upper_mark_eV": -1.3}}, "states_at_the_fermi_level_per_eV_per_atom": 0.5, "mean_states_per_eV_per_atom_in_ranges_from_the_fermi_level": {"−1.5 to 0 eV": 0.48, "−0.3 to 0 eV": 0.45, "0 to 0.3 eV": 0.46, "0 to 1.5 eV": 0.46}, "shares_at_the_fermi_level_percent": {"Pd 4d": 55, "P 3p": 20, "As 4p": 11, "As 4s": 2, "the rest": 12}, "states_at_the_fermi_level_per_eV_per_atom_of_its_element": {"Pd 4d": 0.39, "As 4s": 0.11, "As 4p": 0.55, "P 3p": 0.49}}, "structure": {"cell": {"a": 3.95, "c": 19.533}, "sites": [["Pd", "2a", 0, 0, 0], ["Pd", "4d", 0, 0.5, 0.25], ["Pd", "8g", 0, 0.5, 0.1052], ["As", "2b", 0, 0, 0.5], ["P", "4e", 0, 0, 0.1718]], "relaxed_in": "r²SCAN", "starting_structure": "a calculated one from the Alexandria database"}, "ground_state": {"method": "r²SCAN", "program": "our DFT code", "energy_above_hull_meV_per_atom": 76, "magnetic_order": "none"}, "notes_on_the_results": {"notes": ["Within 1.5 eV of the Fermi level the density of states, per eV and atom and averaged over about 0.1 eV, is highest (0.82) at the lower end of that range. Within 1.5 eV of the Fermi level it is lowest (0.31) at the upper end of that range."]}, "run_times": {"this_property": ["Our DFT code, r²SCAN single point with density of states (10 atoms, 9×9×9 k-mesh, 17×17×17 k-mesh for the density of states): 26 s on 16 vCPUs (AMD EPYC)."]}}